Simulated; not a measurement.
{"formula": "C18H12CrN3O2", "space_group": "P-1", "property": "magnetic ground state among collinear orders", "method": {"name": "r²SCAN+rVV10", "program": "dft", "known_error": "On insulators without a U in our tests, it told rightly whether a magnet has a net moment or is an antiferromagnet in 124 of 135, missed measured ordered moments by 0.4 μB on average, and gave an order to 9 of 22 that really have none. Its competing phases and elements may have used any of our builds. Put on one zero, their energies agreed within 0.13 meV per atom in nine of ten, but about one magnetic run in fifty ended in another state."}, "notes": ["The moments are spins alone, and a site's is that within a sphere whose radius is about 0.4 of its atom's shortest bond.", "A label such as N3 counts that element's sites, in the structure's order.", "This is the lowest state found from 17 collinear starts.", "Without a U, the gap in r²SCAN+rVV10 of a compound with moments on an open d shell can be several times too narrow."], "caution": "Some of these results are doubtful; see the notes after them.", "values": {"magnetic_order": "ferromagnetic", "kind_of_order_is_decided_in_this_method": false, "net_moment_μB_per_formula_unit": 1.0, "magnetisation_T": 0.033, "site_moments_μB": {"N3": -0.21, "Cr": 0.87}}, "structure": {"cell": {"a": 7.109, "b": 8.138, "c": 12.974, "alpha": 80.45, "beta": 76.49, "gamma": 74.74}, "sites": [["N", "2i", 0.0117, 0.3601, 0.1797], ["N", "2i", 0.2212, 0.9927, 0.6266], ["N", "2i", 0.3669, 0.7166, 0.7738], ["H", "2i", 0.0768, 0.4387, 0.7311], ["H", "2i", 0.1245, 0.7421, 0.1374], ["H", "2i", 0.2122, 0.6176, 0.4119], ["H", "2i", 0.2203, 0.917, 0.9848], ["H", "2i", 0.2268, 0.1658, 0.7228], ["H", "2i", 0.2792, 0.8203, 0.2509], ["H", "2i", 0.2923, 0.3911, 0.5702], ["H", "2i", 0.3214, 0.1081, 0.2631], ["H", "2i", 0.3341, 0.6221, 0.9705], ["H", "2i", 0.3283, 0.325, 0.384], ["H", "2i", 0.4316, 0.0683, 0.8469], ["H", "2i", 0.4501, 0.3653, 0.8591], ["Cr", "2i", 0.1692, 0.7926, 0.7365], ["C", "2i", 0.0155, 0.5153, 0.1958], ["C", "2i", 0.1143, 0.122, 0.084], ["C", "2i", 0.1273, 0.2907, 0.0911], ["C", "2i", 0.1324, 0.6132, 0.1222], ["C", "2i", 0.214, 0.7893, 0.5199], ["C", "2i", 0.2269, 0.0445, 0.9949], ["C", "2i", 0.2308, 0.7427, 0.4195], ["C", "2i", 0.2372, 0.9554, 0.5262], ["C", "2i", 0.2406, 0.1442, 0.6409], ["C", "2i", 0.2465, 0.5472, 0.0303], ["C", "2i", 0.249, 0.3803, 0.0122], ["C", "2i", 0.2692, 0.8589, 0.3284], ["C", "2i", 0.2754, 0.0725, 0.4349], ["C", "2i", 0.2773, 0.2687, 0.5548], ["C", "2i", 0.2908, 0.0205, 0.3341], ["C", "2i", 0.2953, 0.2329, 0.4524], ["C", "2i", 0.3467, 0.1335, 0.9155], ["C", "2i", 0.3594, 0.2975, 0.9218], ["O", "2i", 0.0042, 0.9479, 0.8362], ["O", "2i", 0.177, 0.6918, 0.6107]], "relaxed_in": "r²SCAN+rVV10", "starting_structure": "a measured one from the Crystallography Open Database"}, "ground_state": {"method": "r²SCAN+rVV10", "program": "dft", "energy_above_hull_meV_per_atom": 242}, "notes_on_the_results": {"notes": ["The magnetic order is undecided, since the lowest states are too close to rank with confidence. One of them has opposed spins and no net moment, and the values are for another. The spins lie 7.1 Å or more apart and hardly couple, so they would be paramagnetic at all but the lowest temperatures."]}}